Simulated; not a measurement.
{"formula": "Li5TlO4", "space_group": "P4_2/nmc", "property": "point defect", "of": {"defect": "Tl on Li's site", "site": ["Li", "8f", 0.1204, 0.8796, 0.25]}, "method": {"name": "HSE06 supercell at one k-point, with the atoms held where r²SCAN left them after a search in PBEsol, and corrected for its size", "program": "VASP 6.6.1, with our DFT code for the band gap and the permittivities, and pydefect 0.10.1 for the correction"}, "notes": ["VASP then ran HSE06 on three of the defect's structures and on the perfect cell, with the atoms held. Those are the states that were stable in r²SCAN or might become so, and the hybrid hasn't tested any other charge. The valence-band top is the perfect cell's highest level, moved by r²SCAN's step from its k-point to the true top, and the gap of 3.3 eV is HSE06's by our DFT code. These values leave out spin–orbit coupling, which hardly changes the ground state's gap.", "Only the nearest neighbours are listed, so longer bonds may be left out.", "The remaining notes are on the crystal's structure and ground state.", "The gap in r²SCAN is typically 20 to 30% too narrow, by our tests."], "caution": "Some of these results are doubtful; see the notes after them.", "values": {"host_band_gap_eV": 3.3, "stable_charges": [2, 1, 0], "further_charges_may_be_stable": true, "transition_levels": [{"charges": "+2/+1", "above_valence_band_eV": 2.22, "below_conduction_band_eV": 1.09}, {"charges": "+1/0", "above_valence_band_eV": 2.4, "below_conduction_band_eV": 0.9}]}, "structure": {"origin_choice": 2, "cell": {"a": 13.197, "c": 4.707}, "sites": [["Li", "2a", 0.75, 0.25, 0.75], ["Li", "2b", 0.75, 0.25, 0.25], ["Li", "4d", 0.25, 0.25, 0.1543], ["Li", "8f", -0.0113, 0.0113, 0.25], ["Li", "8f", 0.1204, 0.8796, 0.25], ["Li", "16h", 0.11, 0.1413, 0.6849], ["Tl", "8g", 0.25, 0.5231, 0.7113], ["O", "8g", 0.25, 0.1338, 0.9117], ["O", "8g", 0.25, 0.6359, 0.0238], ["O", "16h", 0.0101, 0.1143, 0.9699]], "relaxed_in": "r²SCAN", "starting_structure": "a measured one from the Crystallography Open Database"}, "ground_state": {"method": "r²SCAN", "program": "our DFT code", "energy_above_hull_meV_per_atom": 0, "magnetic_order": "none"}, "notes_on_the_results": {"notes": ["Charges from +2 to 0 were calculated, in a supercell of 160 atoms whose images lie 9.4 Å apart. There, at one mean-value k-point, away from Γ, VASP relaxed 13 defect structures with PBEsol, and then, with r²SCAN, the best at each charge that the defect held. A relaxation stops, often at its first step in the second functional, once it is predicted to gain under 4 meV more in the first or 8 meV in the second, and that gain is counted. One that runs out of steps may have up to 50 meV left. The size correction (after Kumagai and Oba) uses a static permittivity of 9.1 to 12.4 by axis. Of three sites it is on the one that is lowest at a charge of +2, by 0.69 and 0.79 eV in PBEsol. Its other charges were started only there, and on another site its levels may differ. Of the six sites that Li has, only three were calculated.", "As the Fermi level rises through the gap, the defect's charge goes from +2 to +1, then 0. (+2/+1) lies 2.22 eV above the valence-band top and 1.09 eV below the conduction-band bottom. (+1/0) lies 2.40 eV above the valence-band top and 0.90 eV below the conduction-band bottom. No negative state was found to be stable in the gap.", "Counting from the valence-band top, the study from r²SCAN's energies, in the same gap, has (+2/+1) at 2.11 eV; (+1/0) at 2.34 eV.", "At a charge of +2, it has 4 O at 2.13 to 2.16 Å and 1 Li at 2.60 Å, where Li had 4 O at 2.02 Å and 1 Li at 2.42 Å. At a charge of +1, with one unpaired electron and 78% of the atoms' spin on one Tl and four O, it has 4 O at 2.22 to 2.27 Å and 1 Li at 2.56 Å, where Li had 4 O at 2.02 Å and 1 Li at 2.42 Å. At a charge of 0, it has 4 O at 2.31 to 2.60 Å and 2 Li at 2.52 to 2.74 Å, where Li had 4 O at 2.02 Å and 2 Li at 2.42 to 2.46 Å, and lies 0.3 Å off the site, and one O atom has moved 0.9 Å away from the defect's site.", "No run was made at a negative charge, since the search stops where PBEsol shows no level of the defect's own for more electrons, so such a state isn't ruled out.", "The charge +1 is stable by only 0.09 eV, which is within this method's error, so it may not be stable at all. In such a compound of Tl, HSE06's gap may be too wide as well as too narrow, and the levels' depths err with it."], "on_the_method": {"known_error": "This sort of defect wasn't checked systematically, but donors' levels deeper than 0.1 eV were 0.3 eV from measured ones on average, and anion vacancies' 0.5 eV."}}, "run_times": {"this_property": ["Our DFT code, HSE06 single point with band energies (80 atoms, 12 k-points, bands at 2 k-points): 6.7 min on 32 vCPUs (Intel Xeon).", "Our DFT code, r²SCAN single point with band energies (80 atoms, 32 k-points, bands at 4 k-points): 31 s on 16 vCPUs (Intel Xeon).", "Our DFT code, r²SCAN DFPT Γ-point phonons, permittivity and Born charges with their ground state (80 atoms, 16 k-points, further k-points of its own for the field's response): 6.9 min on 16 vCPUs (Intel Xeon).", "pydefect, finite-size charge corrections, 12 runs: 2 to 5 s each on 4 vCPUs, summing to 44 s.", "Its runs, timed or not, include those on the perfect crystal, and the semilocal search for the defect's structures."]}}